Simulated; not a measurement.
{"formula": "C2H8I3N", "space_group": "Pccn", "property": "orbital make-up of the electronic states", "method": {"name": "r²SCAN+rVV10, with Löwdin's projections of the states", "program": "our DFT code", "known_error": "In our tests on 61 crystals, our DFT code and VASP agreed within 0.05 eV on a centre and 1 point on a share nine times in ten, but another choice of orbitals often changes a share by 10 to 60% of itself, and typically moves a centre by 0.1 eV, or by 0.3 for an early metal's d and 0.7 for a metal's p."}, "notes": ["Our DFT code projects the states on free atoms' orbitals, made orthogonal by Löwdin's method, and our own script averages over energy, so counts and shares are approximate.", "A shell's centre is the mean energy of the middle 80% of its filled states, over all its element's atoms, and its marks are the means around their 10% and 90% points. Its count includes its share of the bonds, so a formally empty shell has one too.", "What a shell has below the lowest energy that is counted, as in the 2s bands of N, O and F, is left out, so its count can be short.", "Energies are from the valence-band top, and states are counted down to −12 eV. A shell may have gaps between its marks, so its centre is a mean and needn't be a level. Weight in a distant band can pull a mark far out, and the centre too.", "The shares of the highest filled and the lowest empty state are means over any states that are degenerate with them. Those within 0.3 eV can differ, since a flatter band nearby can outweigh that state.", "The rest of the states lies in shells that aren't named, such as most elements' outer s, or in no orbital, as between the atoms.", "These states are calculated without spin–orbit coupling, which would split I 5p.", "The remaining notes are on the crystal's structure and ground state.", "In a crystal of molecules, the gap in r²SCAN+rVV10 was typically 35 to 45% narrower than by G₀W₀ in our tests.", "With spin–orbit coupling a gap in r²SCAN+rVV10 is usually too narrow, so it needn't be nearer the real one than the gap without."], "caution": "The crystal's structure or ground state is in some doubt; see the notes after the results.", "values": {"filled_shells": {"C 2p": {"electrons_per_atom": 3.1, "centre_eV": -5.49, "lower_mark_eV": -8.2, "upper_mark_eV": -4.5}, "H 1s": {"electrons_per_atom": 0.6, "centre_eV": -5.56, "lower_mark_eV": -8.9, "upper_mark_eV": -4.6}, "N 2p": {"electrons_per_atom": 3.1, "centre_eV": -7.81, "lower_mark_eV": -9.5, "upper_mark_eV": -4.7}, "I 5p": {"electrons_per_atom": 5.2, "centre_eV": -1.24, "lower_mark_eV": -3.3, "upper_mark_eV": -0.2}}, "shares_within_0.3_eV_of_the_valence_band_top_percent": {"I 5p": 98, "the rest": 1}, "shares_within_0.3_eV_of_the_conduction_band_bottom_percent": {"I 5p": 93, "H 1s": 1, "C 2p": 1, "the rest": 6}, "shares_of_the_highest_filled_state_percent": {"I 5p": 99, "the rest": 1}, "shares_of_the_lowest_empty_state_percent": {"I 5p": 91, "H 1s": 2, "the rest": 7}}, "structure": {"cell": {"a": 6.376, "b": 9.745, "c": 14.198}, "sites": [["C", "8e", 0.0871, 0.1806, 0.0922], ["H", "8e", 0.0136, 0.243, 0.5471], ["H", "8e", 0.0271, 0.6345, 0.3605], ["H", "8e", 0.1634, 0.1022, 0.0497], ["H", "8e", 0.1806, 0.1785, 0.6931], ["N", "4c", 0.25, 0.25, 0.1498], ["I", "4d", 0.25, 0.75, 0.1444], ["I", "8e", 0.0925, 0.0497, 0.3533]], "relaxed_in": "r²SCAN+rVV10", "starting_structure": "a calculated one from the Materials Project"}, "ground_state": {"method": "r²SCAN+rVV10", "program": "our DFT code", "energy_above_hull_meV_per_atom": 56, "magnetic_order": "none"}, "notes_on_the_results": {"notes": ["The remaining notes are on the crystal's structure and ground state.", "The ground state's band edges weren't searched for again with spin–orbit coupling, so its gap with that may be too wide."]}, "run_times": {"this_property": ["Our DFT code, r²SCAN+rVV10 single point with density of states (56 atoms, 36 k-points, 216-point k-mesh for the density of states): 54 s on 16 vCPUs (AMD EPYC)."]}}